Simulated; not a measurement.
{"fragment": "Ru(Me-amd)(CO)2", "formula": "RuC6H9N2O2", "covered_by": "Si*, 30 in the cell, or 17.7 a nm²", "abbreviations": {"Me-amd": "N,N'-dimethylacetamidinate, C4H9N2"}, "face": "Ru(10-15)", "about": "Part of a network of reactions for the thermal atomic layer deposition of Ru on itself. The slab was cut from the crystal at rev-vdW-DF2's lattice (a = 2.711, c = 4.276 Å), and is 7.2 Å thick, with its lowest 50% of atoms held. It has narrow (0001) terraces, between steps of both close-packed sorts. In rev-vdW-DF2's tests of this slab with Cl, CO and an adatom, a finer k-mesh than the energies' moved an energy of adsorption by up to 0.01 eV (0.6%), a wider cell (where the site was the same) by 0.01 eV (0.6%), and more held layers by 0.13 eV (7.0%), where the percentages are of those energies' mean size.", "method": "Plane-wave PAW DFT in our DFT code. rev-vdW-DF2 made the structures and vibrations, from starts that learned potentials proposed, and r²SCAN+rVV10, optB88-vdW and RPBE are single points on those structures. optB88-vdW is close kin to rev-vdW-DF2, so their agreement shows little. RPBE has no dispersion, so it binds large fragments too weakly, to the slab and to each other. A star marks what is adsorbed. Energies are electronic, with no zero-point energy unless they say so. PET-MAD ran with D3 dispersion. The slab is Ru100, with its lowest 50 atoms held, in a cell of 1.69 nm² by 27.5 Å, with a dipole correction. Its k-mesh is 2×2 shifted for structures and 2×2 shifted for energies, which are extrapolated from a Gaussian smearing of 0.2 eV. Each energy had a search for lower electronic states. rev-vdW-DF2's also tested for a magnet, and the other methods have spin only where it found one. In a bond or a structure the slab's atoms are marked (s) and the layer's (l), and z is from the slab's highest atom under the layer alone. Atoms count as bonded within 1.22 times the sum of their covalent radii plus 0.1 Å, and hollows of different stacking aren't told apart. Wavenumbers are with the slab held still, so by the reduced mass the stretch of a bond to one of its atoms is too low, by up to about half where that atom is much the lighter. The layer is held still too, so the stretch of a heavy atom's bond to one of its light atoms can be several times too low. The layer serves as the surface. Its atoms stay near their places in the lowest arrangement found in which all touch the slab, and none of the slab's moves by over about 1.8 Å. Each energy is taken against that layer alone. Whatever the equation names is added to the whole layer. Whether such a layer would form, or last at a process's temperature, isn't tested here.", "the_layer_alone_in_rev-vdW-DF2": {"copies_by_their_bonds": {"Si to 5 Ru": 10, "Si to 3 Ru": 10, "Si to 2 Ru": 5, "Si to 1 Ru": 4, "no bond to the slab": 1}, "contacts_of_bonding_length_between_copies": {"Si–Si": 57}}, "known_errors": ["Against 9 binding energies of H, O and small molecules on Ru, Rh and Ir, derived from measurements, the mean absolute error was 0.33 eV (29% of the mean size) in rev-vdW-DF2, 0.49 (43%) in r²SCAN+rVV10, 0.33 (29%) in optB88-vdW and 0.29 (25%) in RPBE. In rev-vdW-DF2, all of them were too strong. RPBE's error is mostly that of NH₃ and two alkanes, which it binds too weakly or not at all. In rev-vdW-DF2, 7 differences between them of over 0.2 eV (0.61 on average) were 25% off, and 100% had the right sign. So rev-vdW-DF2 missed our pass mark (0.2 eV and 25%, with differences under 50% off and 85% right in sign). Trends between faces are barely tested. No measured case had a halogen, a precursor or a large ligand, or was on Mo or a compound.", "In all 26 whole reactions that were checked against tabulated enthalpies (of metal halides, carbonyls and RuO₄), all four methods put the way from the gaseous precursor to the film too far uphill, by a mean 1.6 to 1.9 eV a molecule (47% to 57% of the mean size). Their spread doesn't show this error, and how it's shared among the steps is unknown.", "That check is of clean faces. Among spectators only two values were checked, water's binding among O on Ru and CO's barrier to burning among O on Rh (with 0.44 of a layer, against the measured 0.5), and the mean absolute error was 0.18 eV (20% of the mean size) in rev-vdW-DF2, 0.33 (37%) in r²SCAN+rVV10, 0.18 (21%) in optB88-vdW and 0.27 (30%) in RPBE. These are too few for a pass.", "A lower arrangement may exist. A fragment that is no step's reactant has seldom had such a start.", "Of 161 random states and tops on covered faces, a search twice as long from another seed found one lower by over 0.1 eV for 29 (18%), by 1.12 eV at most, and only a higher one for 25. It found one for 1 of the 2 that had none.", "In 14 random cases with no spin in the narrower cells, VASP's r²SCAN+rVV10 gave the saddles' heights over their two ends within 0.008 eV of this program's on average (1.0% of their mean size), and 0.04 eV at worst."], "search": "The learned potential PET-MAD relaxed 112 starts, and then 96 changes to the lowest. Another learned potential relaxed the lowest again, with more starts. DFT relaxed 4 of the proposed structures.", "reaction": "Ru(solid) + 6 CH4(g) + 2 NH3(g) + 2 H2O(g) → Ru(Me-amd)(CO)2* + 12.5 H2(g)", "its_energy_eV": {"covered": {"rev-vdW-DF2": 5.42, "r²SCAN+rVV10": 5.86, "optB88-vdW": 4.98, "RPBE": 7.82, "range": "2.84 eV, 47% of their mean size (0.88 eV without RPBE)", "signs": "agree"}, "clean": {"rev-vdW-DF2": 4.01, "r²SCAN+rVV10": 4.62, "optB88-vdW": 3.76, "RPBE": 7.26}}, "rise_from_the_clean_face_eV": {"rev-vdW-DF2": 1.41, "r²SCAN+rVV10": 1.25, "optB88-vdW": 1.22, "RPBE": 0.56, "range": "0.85 eV, 77% of their mean size (0.19 eV without RPBE)", "signs": "agree"}, "in_rev-vdW-DF2": {"bonded": "Ru to 1 Ru and 3 Si; N to 1 Si", "bonded_on_the_clean_face": "Ru to 5 Ru; N to 1 Ru (×2); C to 1 Ru (×2)", "bonds_to_the_slab_Å": {"Ru1–Si(l)": [2.37, 2.43, 2.47], "Ru1–Ru(s)": [3.03], "N12–Si(l)": [1.81]}, "own_bonds_Å": {"Ru1–N6": 2.18, "C2–N6": 1.47, "N6–C7": 1.31, "C7–C8": 1.51, "C7–N12": 1.37, "N12–C13": 1.47, "Ru1–C17": 1.91, "C17–O18": 1.16, "Ru1–C19": 1.91, "C19–O20": 1.16}, "bader_charge_e": -0.81, "bader_charges_e": {"Ru1": 0.23, "C2": 0.33, "N6": -1.1, "C7": 1.01, "C8": 0.01, "N12": -1.42, "C13": 0.32, "C17": 0.92, "O18": -1.12, "C19": 0.9, "O20": -1.12}, "work_function_eV": {"the_layer_alone": 4.99, "with_it": 4.31}, "structure_Å": "Ru1 0.00 0.00 3.19; C2 -1.18 -2.30 5.04; H3 -1.52 -3.21 4.51; H4 -1.62 -2.31 6.05; H5 -0.09 -2.37 5.14; N6 -1.53 -1.09 4.30; C7 -2.79 -0.73 4.28; C8 -3.83 -1.49 5.05; H9 -3.74 -2.57 4.84; H10 -3.70 -1.35 6.14; H11 -4.85 -1.19 4.78; N12 -3.18 0.35 3.53; C13 -4.36 1.11 3.97; H14 -4.39 2.06 3.42; H15 -5.30 0.58 3.76; H16 -4.29 1.34 5.04; C17 1.50 -0.49 4.28; O18 2.40 -0.73 4.96; C19 -0.09 1.68 4.09; O20 -0.04 2.64 4.75; Ru(s) -1.09 -0.57 0.43; Si(l) 0.94 0.64 1.11; Si(l) 0.56 -2.03 1.98; Si(l) -2.09 0.86 2.18"}, "doubts": ["Some of these results are doubtful; see the notes after them."], "notes_on_the_results": {"doubts": ["Ru(Me-amd)(CO)2* moves distant atoms of the slab or the layer by up to 0.41 Å, so its energy may include a change of the face itself.", "The layer itself may not last. In rev-vdW-DF2 a structure of it in which a copy rose out of contact with the slab lay 0.25 eV lower, and was set aside."]}, "run_times": ["a search for a fragment's layers with the learned potential PET-MAD (140 atoms): 3,524 s on 16 vCPUs (Intel Xeon).", "anneals by molecular dynamics, and relaxations with a learned potential, and not DFT (130 atoms): 120 s on one shared H100.", "relaxations with a learned potential, and not DFT, 2 runs (130 to 150 atoms): 1 to 50 s each on one shared H100.", "rev-vdW-DF2 relaxation of a slab in our DFT code, 12 runs (130 to 150 atoms): 176 to 1,511 s each on 16 vCPUs (AMD EPYC, Intel Xeon).", "rev-vdW-DF2 single point on a slab in our DFT code, with a search for lower electronic states, 5 runs (130 to 150 atoms): 201 to 2,453 s each on 16 vCPUs (AMD EPYC, Intel Xeon).", "a search for a fragment's poses with the learned potential PET-MAD (150 atoms): 2,540 s on 16 vCPUs (Intel Xeon).", "r²SCAN+rVV10 single point on a slab in our DFT code, with a search for lower electronic states, 2 runs (130 to 150 atoms): 467 to 556 s each on 16 vCPUs (AMD EPYC, Intel Xeon).", "optB88-vdW single point on a slab in our DFT code, with a search for lower electronic states, 2 runs (130 to 150 atoms): 102 to 109 s each on 16 vCPUs (AMD EPYC, Intel Xeon).", "RPBE single point on a slab in our DFT code, with a search for lower electronic states, 2 runs (130 to 150 atoms): 47 to 88 s each on 16 vCPUs (AMD EPYC, Intel Xeon).", "rev-vdW-DF2 force constants of an adsorbate by finite differences in our DFT code, 4 runs (150 atoms): 1,538 to 2,574 s each on 16 vCPUs (AMD EPYC, Intel Xeon)."]}